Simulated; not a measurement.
{"formula": "Mg6Bi2PN", "space_group": "Fm-3m", "property": "surface energy and band edges", "of": {"face": "(1 1 1)", "termination": "half a plane of P, with Bi at 1.34 Å beneath it as cut"}, "method": {"name": "r²SCAN on a slab, with HSE06 for the band edges that are marked so", "program": "dft", "known_error": "In our tests on ten faces, ionisation energies were on average 0.4 eV off in HSE06 and 0.8 in r²SCAN, and up to 1.1 and 1.7 too low (MgO), and seven faces' affinities 0.3 and 0.4 eV off on average, and up to 0.9 and 1.2; the surface energy is untested."}, "notes": ["The band edges are the crystal's own, and leave out the face's states in the gap.", "The cut leaves half of one plane on each side, and a face that ends in a whole plane can have very different values.", "The cut breaks 16.1 Mg–Bi (3.28 Å) and 8.1 Mg–P (2.50 Å) bonds per nm², for the two new faces together.", "The slab is bare and stoichiometric. A learned potential (PET-OMat) chose its cut and starting positions, from which r²SCAN relaxed it, with its middle held. A reconstruction may have been missed.", "The remaining notes are on the crystal's structure and ground state.", "The ground state's two gaps alone don't show whether spin–orbit coupling has inverted the bands.", "Without spin–orbit coupling, the gap in r²SCAN of a compound of Pb, Bi or Po can be far wider than the real one, as it is in PbTe and Bi₂Te₃.", "With spin–orbit coupling a gap in r²SCAN is usually too narrow, unless the bands are inverted, so it needn't be nearer the real one than the gap without."], "caution": "Some of these results are doubtful; see the notes after them.", "structure": {"cell": {"a": 9.273}, "sites": [["Mg", "24e", 0.27, 0, 0], ["Bi", "8c", 0.25, 0.25, 0.25], ["P", "4a", 0, 0, 0], ["N", "4b", 0.5, 0.5, 0.5]], "relaxed_in": "r²SCAN", "starting_structure": "a calculated one from the Materials Project", "slab": {"atoms": 80, "thickness_A": 21.4, "surface_cell": {"a": 6.56, "b": 11.36, "gamma": 90.0}}}, "values": {"surface_energy_J_per_m2": 1.01, "ionisation_energy_eV": 5.46, "electron_affinity_eV": 4.53, "ionisation_energy_hse06_eV": 5.6, "electron_affinity_hse06_eV": 4.62, "gap_at_face_eV": 0.17, "filled_surface_states_above_valence_top_eV": 0.18, "empty_surface_states_below_conduction_bottom_eV": 0.58, "tensile_surface_stress_averaged_over_directions_N_per_m": 1.5, "outer_atoms_move_out_from_slab_middle_A": {"P": 0.22}}, "ground_state": {"method": "r²SCAN", "program": "dft", "energy_above_hull_meV_per_atom": 35, "magnetic_order": "none"}, "notes_on_the_results": {"notes": ["HSE06 was run on a mesh that is coarse for a slab with no gap, so its band edges are less sure.", "The values leave out spin–orbit coupling, which takes the crystal's gap from 0.92 to 0.55 eV, and can move both band edges. If it inverts the bands, the real face may have states that cross the gap."]}, "run_times": {"this_property": ["The learned potential PET-OMat, first guess at the structure, which DFT may not use (10 atoms): 8 s on 4 vCPUs (Intel Xeon).", "The learned potential PET-OMat, screening and relaxations of candidate slabs, 3 runs (at most 128 atoms): from 1.9 min (1 face) to 6.2 min (7 faces) on 16 vCPUs, summing to 10 min.", "r²SCAN single point, 13 runs: from 18 s (40 atoms, 20 k-points, cell with vacuum) to 2.1 min (80 atoms, 45 k-points, cell with vacuum) on 16 vCPUs, summing to 12 min.", "r²SCAN single point, 4 runs (10 atoms): from 8 s (200 k-points) to 2.0 min (1,080 k-points) on 4 vCPUs (AMD EPYC), summing to 2.9 min.", "r²SCAN relaxation in a fixed cell, 9 runs (cell with vacuum): from 30 s (60 atoms, 12 k-points, 7 steps) to 2.5 min (80 atoms, 24 k-points, 8 steps) on 16 vCPUs (AMD EPYC), summing to 9.8 min.", "r²SCAN single point with band energies, 3 runs (cell with vacuum): from 74 s (60 atoms, 54 k-points, bands at 14 k-points) to 7.3 min (100 atoms, 36 k-points, bands at 12 k-points) on 16 vCPUs, summing to 11 min.", "r²SCAN single point with band energies, 2 runs (10 atoms, bands at 1 k-point): 3 s (4×4×4 k-mesh) and 3 s (5×5×5 k-mesh) on 4 vCPUs (AMD EPYC).", "HSE06 single point with band energies (10 atoms, 4×4×4 k-mesh, bands at 1 k-point): 20 s on 16 vCPUs (AMD EPYC).", "HSE06 single point, 3 runs (cell with vacuum): from 3.1 min (40 atoms, 12 k-points) to 7.8 min (60 atoms, 9 k-points) on 16 vCPUs, summing to 15 min.", "Together these used 15 vCPU-hours.", "These runs were for 4 cuts of its faces together."]}}